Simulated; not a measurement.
{"series": "the reactions of one O vacancy (at O248, a vacancy of O) in a stack of Al₂SiO₅ on GaN(0001), by the reagent", "what_changes": "the reagent", "about": "These values are gathered from the members' own records, and the series may have further members that aren't given here. A pair of members is compared in the methods that have both. The methods disagree on it if two put it in opposite orders, each by more than any stated margin, and it's otherwise too close to tell if one is within that margin. Signs are counted likewise. A percentage is null where the mean size is within the margin. Agreement between methods doesn't show that they're right.", "quantities": [{"quantity": "the barrier from the start, in eV", "methods_and_checks": [{"for": ["H that leaves"], "about": "Plane-wave PAW DFT, with waves that fade out about a cutoff of 510 eV and end at 561, the one k-point (¼, ¼, ¼) and 0.01 eV of Gaussian smearing. A learned potential proposed each route, and r²SCAN and HSE06 each relaxed its ends and its elastic band, unless a member's note says otherwise. The other hybrids are single points on HSE06's path, and the other functionals on r²SCAN's. Each member has its own lowest route, so the partner atoms can differ, as well as what the series changes. A route has a start and an end. Each is this route's own local minimum, with the reactants or the products side by side, and their lowest form can lie well under it. Against 10 measured activation energies of H₂'s reaction with dangling bonds and of the H's loss, with zero-point terms, HSE06 was 0.35 eV off on average (16% of their size). That missed our marks, but beat predicting no change between like cases. The others' mean misses were: HISS 0.36 eV (17%), r²SCAN 0.39 eV (18%). At the Si and Ge of a channel, its barriers counted from H₂ in the gas were on average 0.33 eV too low (21%), and its energies to free an H atom 0.48 eV too high (18%). Some of the measured barriers count from H₂ dissolved in the oxide, which could move that first error by 0.1 eV (6%) either way. Those are all in Si, SiGe, SiC or SiO₂, and no other material's, passivant's or step's energy was checked."}, {"for": ["H₂"], "about": "Plane-wave PAW DFT, with waves that fade out about a cutoff of 510 eV and end at 561, the one k-point (¼, ¼, ¼) and 0.01 eV of Gaussian smearing. A learned potential proposed each route, and r²SCAN and HSE06 each relaxed its ends and its elastic band, unless a member's note says otherwise. The other hybrids are single points on HSE06's path, and the other functionals on r²SCAN's. Each member has its own lowest route, so the partner atoms can differ, as well as what the series changes. A route has a start and an end. Each is this route's own local minimum, with the reactants or the products side by side, and their lowest form can lie well under it. A site alone was relaxed once from the clean stack's structure, with no search for lower forms. Against 10 measured activation energies of H₂'s reaction with dangling bonds and of the H's loss, with zero-point terms, HSE06 was 0.35 eV off on average (16% of their size). That missed our marks, but beat predicting no change between like cases. The others' mean misses were: HISS 0.36 eV (17%), r²SCAN 0.39 eV (18%). At the Si and Ge of a channel, its barriers counted from H₂ in the gas were on average 0.33 eV too low (21%), and its energies to free an H atom 0.48 eV too high (18%). Some of the measured barriers count from H₂ dissolved in the oxide, which could move that first error by 0.1 eV (6%) either way. Those are all in Si, SiGe, SiC or SiO₂, and no other material's, passivant's or step's energy was checked."}], "members": [{"member": "H that leaves", "note": "The step is H in the O vacancy → the vacancy + H on a nearby anion, in a cell of charge +1. In r²SCAN another route's end, with the products placed otherwise, lies 0.64 eV under this one's, so the barrier from there is that much higher. The two paths differ in whether Al184–O251 changes, so some of the functionals' spread may come from that.", "HSE06": 2.39, "HISS": 2.65, "r²SCAN": 2.49}, {"member": "H₂", "note": "The step is the O vacancy + H₂ → 2 H on its cations. In HSE06 and r²SCAN an atom over 5 Å away moves by over 0.4 Å between the ends, so the energies may include a change in the stack itself.", "HSE06": 1.8, "HISS": 1.94, "r²SCAN": 1.72, "r²SCAN+rVV10": 1.71, "RPBE": 1.7}], "agreement": {"margin": 0.05, "all methods": {"on_each_member's_sign": {"agree": 2, "disagree": 0}, "on_each_pair's_order": {"agree": 1, "disagree": 0}}, "HISS against HSE06": {"on_each_member's_sign": {"agree": 2, "disagree": 0}, "on_each_pair's_order": {"agree": 1, "disagree": 0}, "mean_difference": 0.2, "mean_absolute_difference_as_percent_of_the_mean_size": 9.5, "mean_absolute_difference_in_changes_between_members_as_percent_of_their_mean_size": 20.3}, "r²SCAN against HSE06": {"on_each_member's_sign": {"agree": 2, "disagree": 0}, "on_each_pair's_order": {"agree": 1, "disagree": 0}, "mean_difference": 0.01, "mean_absolute_difference_as_percent_of_the_mean_size": 4.3, "mean_absolute_difference_in_changes_between_members_as_percent_of_their_mean_size": 30.5}}}, {"quantity": "the reverse barrier, in eV", "methods_and_checks": [{"for": ["H that leaves"], "about": "Plane-wave PAW DFT, with waves that fade out about a cutoff of 510 eV and end at 561, the one k-point (¼, ¼, ¼) and 0.01 eV of Gaussian smearing. A learned potential proposed each route, and r²SCAN and HSE06 each relaxed its ends and its elastic band, unless a member's note says otherwise. The other hybrids are single points on HSE06's path, and the other functionals on r²SCAN's. Each member has its own lowest route, so the partner atoms can differ, as well as what the series changes. A route has a start and an end. Each is this route's own local minimum, with the reactants or the products side by side, and their lowest form can lie well under it. Against 10 measured activation energies of H₂'s reaction with dangling bonds and of the H's loss, with zero-point terms, HSE06 was 0.35 eV off on average (16% of their size). That missed our marks, but beat predicting no change between like cases. The others' mean misses were: HISS 0.36 eV (17%), r²SCAN 0.39 eV (18%). At the Si and Ge of a channel, its barriers counted from H₂ in the gas were on average 0.33 eV too low (21%), and its energies to free an H atom 0.48 eV too high (18%). Some of the measured barriers count from H₂ dissolved in the oxide, which could move that first error by 0.1 eV (6%) either way. Those are all in Si, SiGe, SiC or SiO₂, and no other material's, passivant's or step's energy was checked."}, {"for": ["H₂"], "about": "Plane-wave PAW DFT, with waves that fade out about a cutoff of 510 eV and end at 561, the one k-point (¼, ¼, ¼) and 0.01 eV of Gaussian smearing. A learned potential proposed each route, and r²SCAN and HSE06 each relaxed its ends and its elastic band, unless a member's note says otherwise. The other hybrids are single points on HSE06's path, and the other functionals on r²SCAN's. Each member has its own lowest route, so the partner atoms can differ, as well as what the series changes. A route has a start and an end. Each is this route's own local minimum, with the reactants or the products side by side, and their lowest form can lie well under it. A site alone was relaxed once from the clean stack's structure, with no search for lower forms. Against 10 measured activation energies of H₂'s reaction with dangling bonds and of the H's loss, with zero-point terms, HSE06 was 0.35 eV off on average (16% of their size). That missed our marks, but beat predicting no change between like cases. The others' mean misses were: HISS 0.36 eV (17%), r²SCAN 0.39 eV (18%). At the Si and Ge of a channel, its barriers counted from H₂ in the gas were on average 0.33 eV too low (21%), and its energies to free an H atom 0.48 eV too high (18%). Some of the measured barriers count from H₂ dissolved in the oxide, which could move that first error by 0.1 eV (6%) either way. Those are all in Si, SiGe, SiC or SiO₂, and no other material's, passivant's or step's energy was checked."}], "members": [{"member": "H that leaves", "note": "The step is H in the O vacancy → the vacancy + H on a nearby anion, in a cell of charge +1. In r²SCAN another route's end, with the products placed otherwise, lies 0.64 eV under this one's, so the barrier from there is that much higher. The two paths differ in whether Al184–O251 changes, so some of the functionals' spread may come from that.", "HSE06": 0.45, "HISS": 0.59, "r²SCAN": 0.39}, {"member": "H₂", "note": "The step is the O vacancy + H₂ → 2 H on its cations. In HSE06 and r²SCAN an atom over 5 Å away moves by over 0.4 Å between the ends, so the energies may include a change in the stack itself.", "HSE06": 2.41, "HISS": 2.67, "r²SCAN": 2.37, "r²SCAN+rVV10": 2.34, "RPBE": 2.19}], "agreement": {"margin": 0.05, "all methods": {"on_each_member's_sign": {"agree": 2, "disagree": 0}, "on_each_pair's_order": {"agree": 1, "disagree": 0}}, "HISS against HSE06": {"on_each_member's_sign": {"agree": 2, "disagree": 0}, "on_each_pair's_order": {"agree": 1, "disagree": 0}, "mean_difference": 0.2, "mean_absolute_difference_as_percent_of_the_mean_size": 14.0, "mean_absolute_difference_in_changes_between_members_as_percent_of_their_mean_size": 6.1}, "r²SCAN against HSE06": {"on_each_member's_sign": {"agree": 2, "disagree": 0}, "on_each_pair's_order": {"agree": 1, "disagree": 0}, "mean_difference": -0.05, "mean_absolute_difference_as_percent_of_the_mean_size": 3.5, "mean_absolute_difference_in_changes_between_members_as_percent_of_their_mean_size": 1.0}}}, {"quantity": "the reaction energy, in eV", "methods_and_checks": [{"for": ["H that leaves"], "about": "Plane-wave PAW DFT, with waves that fade out about a cutoff of 510 eV and end at 561, the one k-point (¼, ¼, ¼) and 0.01 eV of Gaussian smearing. A learned potential proposed each route, and r²SCAN and HSE06 each relaxed its ends and its elastic band, unless a member's note says otherwise. The other hybrids are single points on HSE06's path, and the other functionals on r²SCAN's. Each member has its own lowest route, so the partner atoms can differ, as well as what the series changes. A route has a start and an end. Each is this route's own local minimum, with the reactants or the products side by side, and their lowest form can lie well under it. Against 10 measured activation energies of H₂'s reaction with dangling bonds and of the H's loss, with zero-point terms, HSE06 was 0.35 eV off on average (16% of their size). That missed our marks, but beat predicting no change between like cases. The others' mean misses were: HISS 0.36 eV (17%), r²SCAN 0.39 eV (18%). At the Si and Ge of a channel, its barriers counted from H₂ in the gas were on average 0.33 eV too low (21%), and its energies to free an H atom 0.48 eV too high (18%). Some of the measured barriers count from H₂ dissolved in the oxide, which could move that first error by 0.1 eV (6%) either way. Those are all in Si, SiGe, SiC or SiO₂, and no other material's, passivant's or step's energy was checked."}, {"for": ["H₂"], "about": "Plane-wave PAW DFT, with waves that fade out about a cutoff of 510 eV and end at 561, the one k-point (¼, ¼, ¼) and 0.01 eV of Gaussian smearing. A learned potential proposed each route, and r²SCAN and HSE06 each relaxed its ends and its elastic band, unless a member's note says otherwise. The other hybrids are single points on HSE06's path, and the other functionals on r²SCAN's. Each member has its own lowest route, so the partner atoms can differ, as well as what the series changes. A route has a start and an end. Each is this route's own local minimum, with the reactants or the products side by side, and their lowest form can lie well under it. A site alone was relaxed once from the clean stack's structure, with no search for lower forms. Against 10 measured activation energies of H₂'s reaction with dangling bonds and of the H's loss, with zero-point terms, HSE06 was 0.35 eV off on average (16% of their size). That missed our marks, but beat predicting no change between like cases. The others' mean misses were: HISS 0.36 eV (17%), r²SCAN 0.39 eV (18%). At the Si and Ge of a channel, its barriers counted from H₂ in the gas were on average 0.33 eV too low (21%), and its energies to free an H atom 0.48 eV too high (18%). Some of the measured barriers count from H₂ dissolved in the oxide, which could move that first error by 0.1 eV (6%) either way. Those are all in Si, SiGe, SiC or SiO₂, and no other material's, passivant's or step's energy was checked."}], "members": [{"member": "H that leaves", "note": "The step is H in the O vacancy → the vacancy + H on a nearby anion, in a cell of charge +1. In r²SCAN another route's end, with the products placed otherwise, lies 0.64 eV under this one's, so the barrier from there is that much higher. The two paths differ in whether Al184–O251 changes, so some of the functionals' spread may come from that.", "HSE06": 1.95, "HISS": 2.06, "r²SCAN": 2.09}, {"member": "H₂", "note": "The step is the O vacancy + H₂ → 2 H on its cations. In HSE06 and r²SCAN an atom over 5 Å away moves by over 0.4 Å between the ends, so the energies may include a change in the stack itself.", "HSE06": -0.61, "HISS": -0.73, "r²SCAN": -0.65, "r²SCAN+rVV10": -0.64, "RPBE": -0.49}], "agreement": {"margin": 0.05, "all methods": {"on_each_member's_sign": {"agree": 2, "disagree": 0}, "on_each_pair's_order": {"agree": 1, "disagree": 0}}, "HISS against HSE06": {"on_each_member's_sign": {"agree": 2, "disagree": 0}, "on_each_pair's_order": {"agree": 1, "disagree": 0}, "mean_difference": -0.005, "mean_absolute_difference_as_percent_of_the_mean_size": 9.0, "mean_absolute_difference_in_changes_between_members_as_percent_of_their_mean_size": 9.0}, "r²SCAN against HSE06": {"on_each_member's_sign": {"agree": 2, "disagree": 0}, "on_each_pair's_order": {"agree": 1, "disagree": 0}, "mean_difference": 0.05, "mean_absolute_difference_as_percent_of_the_mean_size": 7.0, "mean_absolute_difference_in_changes_between_members_as_percent_of_their_mean_size": 7.0}}}]}